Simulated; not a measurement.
{"formula": "BeSe", "space_group": "P6_3mc", "property": "spontaneous polarisation and its reversal", "method": {"name": "r²SCAN, by the Berry phase along a path from a relaxed non-polar structure, at 0 K", "program": "The DFT code, with our own scripts for that structure, the path, the branch and the barrier", "known_error": "In our tests on 22 ferroelectric phases, the polarisation at 0 K was typically 28% from the one measured at finite temperature and usually too high, by half or more in all five with barriers under 5 meV per atom. At worst it was 6.6 times the measured one in SrBi₂Ta₂O₉ and 3.5 times in Sn₂P₂S₆, or 1.9 and 2.3 times other published values, which we took up only after seeing those misses. No measurement tests the barrier or the field."}, "notes": ["The polarisation is the change from the reference, a non-polar structure halfway to the reversed crystal, on the one branch that the Berry phase follows over 6 points of a path from there to the crystal, which are interpolated and not relaxed. It is the charge that this route carries, and one that moves other atoms, or turns whole molecules, can give another size or the opposite sign.", "The reference was relaxed with its symmetry held, and is given with its own axes, origin and order of sites.", "The shifts of the crystal's sites run from the reference to the crystal, and are measured from the mean of the Se atoms.", "The reference is the top of the path. Another route could be easier.", "The ideal field comes from the path's steepest slope of the energy against the polarisation, with the whole crystal turning over at once. Real crystals switch at far lower fields, by moving the walls between domains, if they don't break down first.", "The remaining notes are on the crystal's structure and ground state.", "The gap in r²SCAN is typically 20 to 30% too narrow, by our tests."], "caution": "Some of these results are doubtful; see the notes after them.", "values": {"spontaneous_polarisation_μC_per_cm2": 69.8, "switching_barrier_upper_bound_meV_per_atom": 204, "polar_well_depth_upper_bound_meV_per_atom": 204, "ideal_switching_field_upper_bound_MV_per_cm": 51.0, "its_components_along_the_axes_μC_per_cm2": {"c": 69.8}, "quanta_between_branches_μC_per_cm2": {"c": 140}, "shifts_along_the_polarisation_Å": {"Be": 0.76, "Se": 0.0}, "reference_band_gap_eV": 3.89, "reference_energy_above_the_crystal_meV_per_atom": 204, "reference_structure": {"space_group": "P6_3/mmc", "cell": {"a": 3.668, "c": 7.404}, "sites": [["Be", "2c", "1/3", "2/3", 0.25], ["Se", "2d", "1/3", "2/3", 0.75]]}}, "structure": {"cell": {"a": 3.64, "c": 6.004}, "sites": [["Be", "2b", "1/3", "2/3", 0], ["Se", "2b", "1/3", "2/3", 0.3738]], "relaxed_in": "r²SCAN", "starting_structure": "a calculated one from the Alexandria database"}, "ground_state": {"method": "r²SCAN", "program": "dft", "energy_above_hull_meV_per_atom": 7, "magnetic_order": "none"}, "notes_on_the_results": {"notes": ["The path has a gap at every point that was calculated.", "The search went on to far references, which take a large shear, or a shift of over 1.2 Å for some atom or 0.56 Å as a root mean square, but any that DFT was given couldn't be relaxed, or changed too far as it relaxed.", "The remaining notes are on the crystal's structure and ground state.", "The crystal lies 7 meV per atom above another structure of this formula, one from the Materials Project in space group F-43m."]}, "run_times": {"this_property": ["r²SCAN relaxation, 5 runs (4 atoms): from 6 s (108 k-points, 6 steps) to 11 s (144 k-points, 14 steps) on 4 vCPUs (AMD EPYC), summing to 37 s.", "r²SCAN single point with band energies, 3 runs (4 atoms, 108 k-points): from 5 s (bands at 38 k-points) to 7 s (bands at 63 k-points) on 4 vCPUs (AMD EPYC), summing to 19 s.", "r²SCAN single point with Berry-phase polarisation, 6 runs (4 atoms, 196 k-points): 5 to 6 s each on 4 vCPUs (AMD EPYC), summing to 32 s.", "r²SCAN single point (4 atoms, 640 k-points): 4 s on 4 vCPUs (AMD EPYC).", "Together these used 6.1 vCPU-minutes."]}}